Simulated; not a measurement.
{"formula": "CaYCo4", "space_group": "F-43m", "property": "plasma frequency and Fermi velocity", "method": {"name": "r²SCAN", "program": "The DFT code and BoltzTraP2 26.3.1", "known_error": "In our tests on 28 metals, its plasma frequencies missed the measured ones by 13% in the median and were mostly too high, most of all in the magnets Fe and FeSn, at 1.7 and 2.6 times the measured."}, "notes": ["BoltzTraP2 interpolated the bands from 195 irreducible k-points. The sums over the Fermi surface are at 300 K, without spin–orbit coupling. The plasma frequency is Drude's, unscreened. All electrons are taken to have one mean free path λ, which isn't calculated. Correlations that make electrons heavier are left out.", "These are the figures of the magnetic order that is given, and can change much with that order.", "The remaining notes are on the crystal's structure and ground state.", "r²SCAN puts the magnetic metals Cr, Fe and Co too low in energy beside many of their compounds, so one that has been made can seem unstable, most of all where that element is among its competing phases.", "r²SCAN can give a metal moments that are too large, or that the real one lacks, and can choose the wrong order."], "values": {"plasma_frequency_eV": 3.47, "rms_fermi_velocity_1e5_m_per_s": 2.34, "resistivity_times_mean_free_path_1e-16_ohm_m2": 12.2, "spin_polarisation_of_current_percent": 24}, "structure": {"cell": {"a": 7.189}, "sites": [["Ca", "4a", 0, 0, 0], ["Y", "4c", 0.25, 0.25, 0.25], ["Co", "16e", 0.6243, 0.6243, 0.6243]], "relaxed_in": "r²SCAN", "starting_structure": "a calculated one from the Alexandria database"}, "ground_state": {"method": "r²SCAN", "program": "dft", "energy_above_hull_meV_per_atom": 141, "magnetic_order": "ferromagnetic"}, "notes_on_the_results": {"notes": ["The mean plasma frequency is 2.74 eV for the majority spin and 2.13 eV for the minority spin, which add in squares. In these sums the two spins have 0.12 and 1.19 states per eV and atom, with root-mean-square velocities of 6.14 and 1.51 × 10⁵ m/s. With one relaxation time, the current's spin polarisation is 24%, in favour of the majority spin.", "The remaining notes are on the crystal's structure and ground state.", "The search of magnetic orders also led to another form, with space group R3m and 15.53 Å³ per atom, which is 4 meV per atom lower."]}, "run_times": {"this_property": ["r²SCAN single point with band energies, 2 runs (6 atoms, 1,024 k-points, spin-polarised): 21 s (bands at 35 k-points) and 32 s (bands at 84 k-points) on 4 vCPUs (Intel Xeon).", "r²SCAN single point with band energies, 3 runs (6 atoms, 1,024 k-points, spin-polarised): from 23 s (bands at 195 k-points) to 54 s (bands at 320 k-points) on 16 vCPUs (Intel Xeon), summing to 1.7 min.", "BoltzTraP2, band interpolation and Boltzmann transport, 3 runs (6 atoms, 15 bands): from 26 s (195 irreducible k-points) to 37 s (35 irreducible k-points) on 4 vCPUs (Intel Xeon), summing to 99 s.", "Together these used 37 vCPU-minutes."]}}